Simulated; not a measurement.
{"formula": "Sr(AsF6)2", "space_group": "Pm-3m", "property": "Bader charges", "method": {"name": "r²SCAN, with Bader's analysis of the density", "program": "our DFT code", "known_error": "In our tests on over 100 crystals, our DFT code's and VASP's mean charges of an element differed by 0.01 e in the median, and by about 0.3 e at most, in perchlorates, where our DFT code's match a calculation with all the electrons."}, "notes": ["Sites are numbered by element in the order of the structure's list, and are given only where an element's atoms differ by 0.05 e or more.", "A Bader charge is not an oxidation state: in a salt it's usually smaller, and in an alloy it also counts how the atoms share the space.", "Our own script averages the atoms' charges, and gives any maximum of the density on a bond between two like atoms of a non-metal or metalloid to those atoms.", "The remaining notes are on the crystal's structure and ground state.", "The gap of a halide in r²SCAN is typically 25 to 35% too narrow, by our tests."], "structure": {"cell": {"a": 9.844}, "sites": [["Sr", "1a", 0, 0, 0], ["Sr", "3d", 0.5, 0, 0], ["As", "8g", 0.2521, 0.2521, 0.2521], ["F", "24m", 0.1288, 0.1288, 0.3034], ["F", "24m", 0.3639, 0.3639, 0.184]], "relaxed_in": "r²SCAN", "starting_structure": "a calculated one from the Materials Project"}, "values": {"mean_charges_e": {"Sr": 1.85, "As": 3.27, "F": -0.7}, "charges_of_unlike_sites_e": {"Sr1": 1.9, "Sr2": 1.83, "F1": -0.73, "F2": -0.66}, "mean_basin_volumes_Å3": {"Sr": 21.0, "As": 5.0, "F": 15.1}}, "ground_state": {"method": "r²SCAN", "program": "our DFT code", "energy_above_hull_meV_per_atom": 93, "magnetic_order": "none"}, "notes_on_the_results": {"notes": ["The basins leave out 11% of the cell, where the density is under 0.001 electrons per bohr³.", "The remaining notes are on the crystal's structure and ground state.", "The crystal lies 93 meV per atom above another structure of this formula, one built by analogy with a form of MnAs₂F₁₂, in space group I-42d."]}, "run_times": {"this_property": ["Our DFT code, r²SCAN single point with Bader charges (60 atoms, 54 k-points): 36 s on 16 vCPUs (Intel Xeon)."]}}